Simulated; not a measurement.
{"formula": "YMgCuP2", "space_group": "P3m1", "property": "elastic stiffness", "method": {"name": "r²SCAN, from the stresses under strains of about 1% with the atoms relaxed, at 0 K", "program": "dft", "known_error": "In our tests of r²SCAN on semiconductors and insulators without moments, the bulk modulus was typically 6% from the measured one (167 crystals), and the shear modulus 4%, mostly too high (57)."}, "notes": ["The constants are the independent ones, in Voigt's notation, with x along a and y in the plane of a and b.", "The first three moduli are a polycrystal's, as Hill's means of Reuss's and Voigt's bounds, and they give the sound speeds and the Debye temperature. The hydrostatic bulk modulus is a single crystal's, in the limit of zero pressure. The minimum conductivity is Cahill's estimate of what vibrations alone would carry in the same solid fully disordered, at high temperature, and isn't the crystal's.", "An elastically stable crystal can still have unstable vibrations."], "caution": "The crystal's structure or ground state is in some doubt; see the notes after the results.", "structure": {"cell": {"a": 4.022, "c": 6.752}, "sites": [["Y", "1a", 0, 0, 0], ["Mg", "1b", "1/3", "2/3", 0.3996], ["Cu", "1c", "2/3", "1/3", 0.6759], ["P", "1b", "1/3", "2/3", 0.767], ["P", "1c", "2/3", "1/3", 0.2575]], "relaxed_in": "r²SCAN", "starting_structure": "a calculated one, made by putting other elements into a structure from the Materials Project or the Crystallography Open Database and relaxing it with the learned potential PET-OMat"}, "values": {"bulk_modulus_GPa": 76.4, "shear_modulus_GPa": 50.0, "young_modulus_GPa": 123, "poisson_ratio": 0.23, "elastically_stable": true, "elastic_constants_GPa": {"C11": 177, "C12": 47.9, "C13": 47.4, "C33": 86.9, "C44": 48.7, "C14": 5.7}, "density_g_per_cm3": 4.19, "hydrostatic_bulk_modulus_GPa": 72.0, "bulk_modulus_bounds_GPa": [72.0, 80.7], "shear_modulus_bounds_GPa": [47.6, 52.3], "universal_anisotropy_index": 0.61, "bulk_over_shear_modulus": 1.53, "young_moduli_along_x_y_z_GPa": [147, 147, 66.9], "linear_compressibilities_along_x_y_z_per_TPa": [2.62, 2.62, 8.65], "longitudinal_sound_speed_km_per_s": 5.84, "transverse_sound_speed_km_per_s": 3.45, "mean_sound_speed_km_per_s": 3.83, "debye_temperature_K": 427, "minimum_lattice_thermal_conductivity_W_per_m_K": 1.0}, "ground_state": {"method": "r²SCAN", "program": "dft", "energy_above_hull_meV_per_atom": 0, "magnetic_order": "none"}, "notes_on_the_results": {"notes": ["The remaining notes are on the crystal's structure and ground state.", "In r²SCAN, a gap as narrow as this crystal's is often half the real one, or less."]}, "run_times": {"this_property": ["r²SCAN relaxation in a fixed cell for the elastic constants, 4 runs (5 atoms, 600 k-points): from 21 s (4 steps) to 25 s (5 steps) on 16 vCPUs (AMD EPYC), summing to 89 s.", "r²SCAN relaxation in a fixed cell for the elastic constants (5 atoms, 600 k-points, 2 steps): 17 s on 4 vCPUs (AMD EPYC).", "r²SCAN single point for the elastic constants (5 atoms, 600 k-points): 9 s on 4 vCPUs (AMD EPYC).", "Together these used 25 vCPU-minutes."]}}